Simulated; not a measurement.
{"formula": "YNiC", "space_group": "P4_2/mmc", "property": "phonon-limited electrical resistivity", "method": {"name": "Harmonic phonons and their coupling to the electrons by linear response in r²SCAN, without spin–orbit coupling, and then the Boltzmann equation, whose result our own script scales to the converged plasma energy", "program": "dft", "known_error": "In our tests it gave 0.35 to 1.6 times the measured resistivities of 37 compounds, and typically 0.85 times."}, "notes": ["The mesh of phonons stands for a supercell 13 Å wide. The electrons' smearing of 0.4 eV, with which the phonons were calculated, can hide a weak charge-density wave. For the sums over the Fermi surface, the phonons and their coupling were interpolated onto a much denser mesh.", "The resistivity that is given without an axis is the inverse of the conductivity's mean over directions, the mean free path is a mean too, and the plasma energy a root mean square.", "The mean free path isn't scaled to the converged plasma energy, and its convergence with the mesh for the Fermi surface wasn't checked. With an eighth of the points on the mesh for the Fermi surface, the resistivity comes out within 1%, and the wire's differs by under 1%. The full mesh's density of states is within 3% of the converged one. The phonons' own mesh wasn't refined. At q = (0, 0, 0.5), q = (0.5, 0, 0), q = (0.5, 0, 0.5) and q = (0.5, 0.5, 0) in the reciprocal axes of the cell that is given, where a distortion would double the primitive cell, the phonons are merely interpolated, so an instability there could be missed.", "In our tests on 20 superconductors, λ in r²SCAN was typically 1.5 times the value inferred from experiment."], "values": {"resistivity_300K_microohm_cm": 8.9, "resistivity_by_axis_300K_microohm_cm": {"a": 6.2, "c": 100}, "resistivity_rise_300K_percent_per_K": 0.42, "resistivity_77K_microohm_cm": 1.0, "resistivity_of_8nm_wire_along_best_of_three_axes_300K_microohm_cm": 12, "current_weighted_mean_free_path_300K_nm": 20, "drude_lifetime_300K_fs": 41, "electronic_thermal_conductivity_by_wiedemann_franz_300K_W_per_m_K": 82, "plasma_energy_eV": 3.7, "plasma_energy_by_axis_eV": {"a": 4.4, "c": 1.1}, "root_mean_square_fermi_speed_1e6_m_per_s": 0.46, "states_of_both_spins_at_fermi_level_per_eV_per_atom": 0.37, "electron_phonon_coupling_lambda": 0.12, "transport_electron_phonon_coupling": 0.12, "phonon_energy_below_which_half_of_the_transport_coupling_lies_meV": 22, "phonon_energy_below_which_half_of_the_resistivity_at_77K_lies_meV": 17}, "structure": {"cell": {"a": 3.612, "c": 6.947}, "sites": [["Y", "2e", 0, 0, 0.25], ["Ni", "2b", 0.5, 0.5, 0], ["C", "2c", 0, 0.5, 0]], "relaxed_in": "r²SCAN", "starting_structure": "a calculated one, made by putting other elements into a structure from the Materials Project or the Crystallography Open Database and relaxing it with the learned potential PET-OMat"}, "ground_state": {"method": "r²SCAN", "program": "dft", "energy_above_hull_meV_per_atom": 0, "magnetic_order": "none"}, "notes_on_the_results": {"notes": ["In μΩ cm, the resistivity is 1207 times the transport coupling, λ_tr, over the square of the plasma energy in eV, times 0.85 for how fully 300 K excites the phonons, and times 0.97 for the rest: the current favours the states that scatter least, and the bands change within kT of the Fermi level. The rise with temperature and the value at 77 K are by Ziman's formula, which at 77 K lay 10 to 80% above the full Boltzmann equation in our tests.", "The wire is a square one along a, the best of three directions at right angles, whose walls scatter every electron diffusely. Wires in other directions may differ: in our two tests on cubic metals, they gave up to 7% more in NiAl, and about twice as much in ReO₃."]}, "run_times": {"this_property": ["r²SCAN single point, 2 runs (6 atoms): 4 s (100 k-points) and 5 s (968 k-points) on 4 vCPUs.", "r²SCAN relaxation (6 atoms, 400 k-points, 4 steps): 7 s on 4 vCPUs (Intel Xeon Platinum 8488C).", "r²SCAN DFPT electron–phonon coupling with its ground state, Boltzmann resistivity and Eliashberg equations (6 atoms, 486 k-points, 18-point q-mesh, 9,216-point fine k- and q-mesh): 37 min on 60 vCPUs (Intel Xeon).", "Together these used 37 vCPU-hours."]}}